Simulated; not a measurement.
{"material": "amorphous SiO₂/largely crystalline HfO₂ with an oxide layer of 50% Mg and 50% Y", "family": "dipole layers between amorphous silica and largely crystalline hafnia", "design": {"dopant": "Mg", "codopant": "Y", "share": 50}, "added_cations_1e14_per_cm2": {"Mg": 3.63, "Y": 3.63}, "method": "Learned potentials made this structure. NEP89 quenched the two films, and PET-MAD relaxed them, and then, with every mass set to 25 u, melted the middle of the stack at 5000 K, held it at 3200 K for 4.5 ps, cooled it to 1400 K in 9 ps and then to 100 K, and relaxed it. r²SCAN at 500 eV (PAW, Γ point, dipole correction) then relaxed it for up to 12 steps, towards 0.12 eV/Å. Atoms tagged 0 stayed where the potentials put them, and those tagged 2 moved as one body. The undoped stacks' and crystalline oxides' values were calculated beforehand in the DFT code, with the same PAW files. A threshold shift is the vacuum step of a blank, which is the same stack with a layer of HfO₂, less this stack's.", "check_against_measurements": "This method missed its check: for six elements, differences between mean shifts were 0.32 V off, where 0.25 was allowed and predicting no change gives 0.44. That supports a large change's direction, and not its size. The other quantities are unchecked. Measured with Y alone, in other stacks: −0.14 V for 0.1 nm of its oxide, and −0.22 V for 0.7 nm (Zheng et al., IEEE Transactions on Electron Devices, 2022).", "limits": "There is no silicon channel, gate metal or fixed charge, and the layer was put at the interface by hand. The potentials have no explicit long-range electrostatics. PET-MAD's energies favour large dipoles more than r²SCAN's do, so it probably exaggerates differences between layers. The slab's free faces can set its gap. The melt's height is fixed by an assumed volume for each oxide, which the added thickness mostly repeats.", "note": "This is one small glass. Its step scatters from glass to glass by 0.6 to 1.2 V, depending on the layer, so only the mean of many is a prediction. A state's shares are as the DFT code divides it among the atoms, and another division would give other shares.", "zero_of_the_shifts": "The blank only adds HfO₂ to HfO₂, which should shift nothing, yet its vacuum step lies 0.26 ± 0.05 V from that of the stack with no layer, for an unknown cause. So the zero of these shifts is unsure by about that much, and those from the blank were mostly more negative than the measured ones.", "threshold_shift_of_all_cells_V": {"mean": -0.422, "standard_error": 0.072, "cells": 128, "mean_from_the_stack_with_no_layer": -0.158}, "r2SCAN": {"vacuum_step_hafnia_less_silica_eV": -0.168, "slab_gap_eV": 4.392, "highest_filled_state_shares": {"Si": 0.0, "O": 0.95, "Hf": 0.04, "Y": 0.0, "Mg": 0.0}, "lowest_empty_state_shares": {"Si": 0.23, "O": 0.7, "Hf": 0.01, "Y": 0.02, "Mg": 0.04}, "threshold_shift_V": -1.745, "largest_force_left_eV_per_angstrom": 0.06, "dopants": {"Mg": {"effective_coordination_number": 4.18, "oxygen_bond_angstrom": 2.001, "share_of_its_oxygens_on_Si": 0.69, "share_of_its_oxygens_on_Hf": 0.31}, "Y": {"effective_coordination_number": 5.65, "oxygen_bond_angstrom": 2.281, "share_of_its_oxygens_on_Si": 0.52, "share_of_its_oxygens_on_Hf": 0.52}}, "Si_O_Si_bridges": 42, "oxygens_on_one_Si": 12, "O_O_bonds": 0}, "structure_from_the_learned_potentials": {"cell_angstrom": [10.5, 10.5, 29.0], "elements": "Si Si O O O O Si Si O Si Si Si O O Si O O O O O Si Si Si O Si Si O O Si Si O Si O O O O O Si Si O O O O O O O O O O O Si O Si O O O Si O O O Si O O O O O O O O Si Si O O O O O O O O Hf Hf O Hf Hf O O Hf O O Hf Hf O O O Hf O O O O O O O Hf O O Hf Hf Hf Hf O O Hf Hf O O O Hf Hf O O O O O O Hf O O Hf Hf O O O O Hf O O Hf O O O Hf O Hf O O O Y O O Mg O O Y O O Y O Y Mg Mg O Mg", "tags": "010100010111011111010101011000001110111100011011101101011010000110011010122222112222222112211212121211111112222112212221112122121212211111221111111111111111111111", "positions_angstrom": [[0.085, 1.847, 6.453], [1.141, 8.213, 9.527], [5.733, 1.923, 9.116], [1.46, 3.051, 11.648], [9.48, 2.924, 5.822], [9.494, 8.159, 6.393], [8.336, 3.964, 6.449], [0.3, 7.787, 14.795], [6.788, 7.422, 6.163], [3.141, 2.903, 11.551], [6.88, 1.906, 10.283], [3.504, 8.331, 11.312], [6.843, 3.628, 5.874], [5.811, 5.005, 14.268], [6.448, 6.454, 14.304], [0.381, 3.447, 14.041], [7.659, 6.186, 15.428], [7.734, 9.546, 13.317], [8.656, 5.58, 6.344], [9.668, 7.744, 13.501], [0.212, 9.227, 6.744], [0.609, 4.082, 12.547], [4.4, 2.756, 8.721], [1.251, 5.554, 12.614], [8.275, 7.118, 6.825], [8.777, 7.18, 9.926], [1.975, 8.825, 10.839], [4.267, 8.167, 5.382], [3.259, 9.254, 6.132], [3.869, 7.798, 8.5], [1.657, 8.867, 6.021], [5.261, 3.991, 6.135], [5.372, 0.48, 13.887], [8.197, 5.768, 10.462], [3.436, 7.023, 12.298], [4.216, 2.88, 5.51], [5.652, 7.747, 14.834], [4.951, 0.504, 12.328], [8.568, 4.322, 11.008], [3.57, 3.252, 10.007], [1.594, 2.156, 5.904], [10.28, 0.24, 6.257], [2.362, 7.375, 8.928], [4.476, 8.061, 10.005], [1.756, 7.776, 14.031], [8.092, 7.309, 8.445], [8.325, 1.566, 9.574], [3.659, 1.363, 11.828], [7.267, 3.353, 11.03], [3.715, 9.208, 7.702], [9.675, 2.532, 14.796], [8.392, 8.275, 11.066], [5.203, 6.975, 6.061], [9.451, 4.503, 12.398], [8.313, 3.641, 8.029], [7.383, 6.832, 12.983], [8.282, 8.224, 12.697], [0.012, 2.103, 8.055], [10.408, 7.222, 9.905], [4.516, 6.73, 7.501], [3.172, 1.799, 6.181], [5.078, 5.465, 5.435], [3.427, 1.845, 7.792], [3.75, 3.836, 12.637], [9.883, 3.186, 16.25], [3.462, 0.288, 5.625], [4.916, 3.97, 7.748], [4.299, 9.439, 12.242], [9.99, 0.977, 14.72], [9.313, 2.744, 8.923], [2.417, 6.392, 13.423], [0.502, 9.185, 8.363], [8.1, 2.753, 14.47], [4.287, 4.34, 21.805], [1.81, 2.585, 23.563], [4.619, 6.09, 23.617], [9.869, 2.582, 23.618], [1.81, 6.087, 23.564], [3.388, 9.727, 16.035], [9.464, 6.052, 18.541], [3.176, 9.586, 22.09], [7.059, 9.588, 23.562], [5.764, 7.836, 23.192], [0.513, 4.332, 23.193], [4.287, 0.838, 21.806], [1.759, 7.837, 21.604], [0.512, 7.833, 23.192], [0.329, 9.548, 19.623], [2.578, 0.721, 17.969], [0.515, 0.833, 23.193], [8.427, 9.586, 22.09], [2.962, 4.511, 17.849], [8.142, 6.026, 20.044], [9.539, 0.834, 21.805], [3.904, 2.444, 17.602], [7.009, 7.833, 21.605], [7.707, 1.641, 17.537], [1.81, 9.585, 23.563], [10.372, 0.742, 17.771], [7.061, 6.088, 23.564], [8.036, 7.549, 18.052], [2.88, 9.562, 19.912], [6.699, 4.439, 19.472], [5.578, 6.221, 19.857], [2.854, 2.598, 19.839], [1.474, 7.839, 19.524], [1.65, 4.295, 19.548], [3.176, 6.089, 22.09], [5.762, 0.836, 23.192], [4.618, 9.586, 23.617], [7.057, 2.585, 23.562], [3.999, 9.566, 18.069], [9.354, 9.359, 17.933], [9.87, 6.084, 23.615], [1.759, 4.336, 21.607], [7.912, 9.568, 16.466], [8.426, 2.583, 22.091], [8.426, 6.084, 22.09], [4.616, 2.589, 23.618], [8.128, 9.692, 19.602], [5.381, 7.899, 17.784], [4.989, 2.976, 16.003], [9.537, 4.332, 21.806], [5.129, 0.775, 17.72], [3.176, 2.588, 22.09], [7.009, 0.835, 21.606], [0.316, 2.553, 19.672], [5.761, 4.337, 23.194], [9.375, 2.629, 18.216], [7.006, 4.337, 21.607], [8.065, 2.6, 19.917], [1.759, 0.838, 21.605], [9.537, 7.835, 21.803], [6.678, 7.998, 19.527], [0.035, 7.68, 18.01], [0.397, 6.082, 19.957], [6.611, 1.034, 19.192], [5.519, 2.792, 19.206], [4.288, 7.838, 21.804], [9.869, 9.583, 23.617], [1.358, 0.792, 19.554], [0.268, 4.502, 18.035], [4.204, 6.19, 18.354], [5.579, 9.689, 19.578], [2.839, 7.732, 18.024], [8.181, 4.409, 17.998], [1.37, 4.458, 16.1], [6.262, 0.893, 11.406], [2.36, 2.503, 16.111], [6.915, 7.862, 16.47], [2.926, 6.012, 19.978], [9.785, 3.686, 10.126], [7.574, 0.461, 14.883], [2.889, 5.479, 14.672], [0.179, 9.027, 15.782], [1.467, 0.411, 16.025], [0.053, 6.252, 15.335], [6.885, 3.984, 16.107], [9.098, 5.845, 14.04], [4.446, 9.254, 14.501], [5.697, 5.009, 17.671], [4.203, 3.955, 14.45]]}, "structure_after_r2SCAN": {"cell_angstrom": [10.5, 10.5, 29.0], "elements": "Si Si O O O O Si Si O Si Si Si O O Si O O O O O Si Si Si O Si Si O O Si Si O Si O O O O O Si Si O O O O O O O O O O O Si O Si O O O Si O O O Si O O O O O O O O Si Si O O O O O O O O Hf Hf O Hf Hf O O Hf O O Hf Hf O O O Hf O O O O O O O Hf O O Hf Hf Hf Hf O O Hf Hf O O O Hf Hf O O O O O O Hf O O Hf Hf O O O O Hf O O Hf O O O Hf O Hf O O O Y O O Mg O O Y O O Y O Y Mg Mg O Mg", "tags": "010100010111011111010101011000001110111100011011101101011010000110011010122222112222222112211212121211111112222112212221112122121212211111221111111111111111111111", "positions_angstrom": [[0.085, 1.847, 6.453], [1.151, 8.229, 9.528], [5.733, 1.923, 9.116], [1.468, 3.223, 11.593], [9.48, 2.924, 5.822], [9.494, 8.159, 6.393], [8.336, 3.964, 6.449], [0.337, 8.075, 14.649], [6.788, 7.422, 6.163], [3.137, 3.048, 11.527], [6.89, 1.971, 10.274], [3.535, 8.451, 11.261], [6.843, 3.628, 5.874], [5.816, 5.277, 14.15], [6.456, 6.72, 14.206], [0.414, 3.69, 13.981], [7.67, 6.471, 15.328], [7.806, 9.836, 13.157], [8.656, 5.58, 6.344], [9.72, 8.005, 13.349], [0.212, 9.227, 6.744], [0.64, 4.284, 12.48], [4.4, 2.756, 8.721], [1.276, 5.759, 12.525], [8.275, 7.118, 6.825], [8.786, 7.247, 9.914], [1.996, 8.909, 10.786], [4.267, 8.167, 5.382], [3.259, 9.254, 6.132], [3.869, 7.798, 8.5], [1.657, 8.867, 6.021], [5.261, 3.991, 6.135], [5.354, 0.632, 13.852], [8.173, 5.857, 10.462], [3.498, 7.15, 12.234], [4.216, 2.88, 5.51], [5.648, 8.006, 14.733], [4.929, 0.644, 12.302], [8.577, 4.41, 10.97], [3.581, 3.318, 9.975], [1.594, 2.156, 5.904], [10.28, 0.24, 6.257], [2.362, 7.375, 8.928], [4.501, 8.126, 9.968], [1.798, 8.02, 13.888], [8.092, 7.309, 8.445], [8.33, 1.581, 9.586], [3.631, 1.509, 11.84], [7.281, 3.428, 10.985], [3.715, 9.208, 7.702], [9.657, 2.827, 14.708], [8.421, 8.437, 10.948], [5.203, 6.975, 6.061], [9.485, 4.68, 12.321], [8.313, 3.641, 8.029], [7.408, 7.11, 12.902], [8.318, 8.481, 12.582], [0.012, 2.103, 8.055], [10.421, 7.232, 9.905], [4.516, 6.73, 7.501], [3.172, 1.799, 6.181], [5.078, 5.465, 5.435], [3.427, 1.845, 7.792], [3.749, 4.017, 12.577], [9.848, 3.507, 16.149], [3.462, 0.288, 5.625], [4.916, 3.97, 7.748], [4.298, 9.592, 12.159], [9.962, 1.274, 14.635], [9.313, 2.744, 8.923], [2.431, 6.602, 13.343], [0.502, 9.185, 8.363], [8.095, 3.062, 14.342], [4.202, 4.728, 21.672], [1.726, 2.972, 23.43], [4.535, 6.477, 23.484], [9.784, 2.97, 23.485], [1.726, 6.475, 23.431], [3.339, 10.052, 15.951], [9.426, 6.411, 18.418], [3.092, 9.974, 21.957], [6.974, 9.976, 23.429], [5.68, 8.223, 23.059], [0.428, 4.72, 23.06], [4.202, 1.225, 21.673], [1.674, 8.225, 21.472], [0.427, 8.221, 23.059], [0.254, 9.902, 19.499], [2.547, 1.085, 17.852], [0.43, 1.22, 23.06], [8.343, 9.973, 21.957], [2.939, 4.856, 17.726], [8.072, 6.404, 19.902], [9.454, 1.222, 21.672], [3.88, 2.779, 17.51], [6.925, 8.221, 21.472], [7.683, 1.969, 17.411], [1.726, 9.972, 23.43], [10.35, 1.09, 17.647], [6.976, 6.476, 23.432], [8.005, 7.92, 17.945], [2.799, 9.94, 19.788], [6.648, 4.823, 19.338], [5.502, 6.592, 19.732], [2.804, 2.969, 19.712], [1.416, 8.198, 19.393], [1.608, 4.66, 19.422], [3.091, 6.477, 21.958], [5.677, 1.223, 23.06], [4.534, 9.973, 23.484], [6.972, 2.972, 23.429], [3.953, 9.927, 17.981], [9.311, 9.717, 17.817], [9.785, 6.471, 23.482], [1.674, 4.724, 21.474], [7.905, 9.869, 16.297], [8.341, 2.97, 21.958], [8.342, 6.472, 21.957], [4.532, 2.977, 23.485], [8.048, 10.1, 19.435], [5.345, 8.274, 17.657], [5.004, 3.282, 15.927], [9.452, 4.719, 21.673], [5.1, 1.114, 17.63], [3.092, 2.976, 21.957], [6.924, 1.223, 21.473], [0.272, 2.915, 19.55], [5.677, 4.725, 23.061], [9.33, 2.973, 18.116], [6.922, 4.725, 21.474], [8.007, 2.966, 19.791], [1.675, 1.226, 21.472], [9.453, 8.222, 21.67], [6.618, 8.361, 19.401], [-0.004, 8.042, 17.866], [0.326, 6.453, 19.836], [6.572, 1.38, 19.081], [5.483, 3.173, 19.051], [4.203, 8.225, 21.671], [9.784, 9.971, 23.484], [1.299, 1.143, 19.423], [0.235, 4.865, 17.915], [4.161, 6.555, 18.22], [5.511, 10.038, 19.497], [2.798, 8.098, 17.908], [8.152, 4.753, 17.882], [1.354, 4.752, 16.006], [6.252, 1.008, 11.409], [2.37, 2.83, 15.972], [6.895, 8.166, 16.36], [2.858, 6.39, 19.835], [9.776, 3.738, 10.087], [7.575, 0.744, 14.74], [2.901, 5.727, 14.606], [0.222, 9.335, 15.598], [1.45, 0.749, 15.905], [0.07, 6.552, 15.206], [6.885, 4.275, 16.018], [9.108, 6.116, 13.943], [4.386, 9.459, 14.48], [5.686, 5.413, 17.524], [4.208, 4.214, 14.384]]}, "run_times": ["melt and quench of 2 cells with the learned potential PET-MAD, 64 runs (162 atoms): 3,751 to 5,517 s each on 4 vCPUs (AMD EPYC).", "r²SCAN relaxation, 128 runs (162 atoms): 134 to 1,151 s each on 16 vCPUs (AMD EPYC, Intel Xeon).", "HSE06 single point, 4 runs (162 atoms): 426 to 586 s each on 16 vCPUs (AMD EPYC)."]}